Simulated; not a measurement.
{"formula": "BaSrAg2Te2F2", "space_group": "P4mm", "property": "point defect", "of": {"defect": "O on F's site"}, "method": {"name": "HSE06 supercell at one k-point, with the atoms held where r²SCAN left them after a search in PBEsol, and corrected for its size", "program": "VASP 6.6.1, with our DFT code for the band gap and the permittivities, and pydefect 0.10.1 for the correction"}, "notes": ["Charges from +1 to −1 were calculated, in a supercell of 48 atoms whose images lie 9.9 Å apart. There, at one mean-value k-point, away from Γ, VASP relaxed eight defect structures with PBEsol, and then, with r²SCAN, the best at each charge that the defect held. A relaxation stops, often at its first step in the second functional, once it is predicted to gain under 4 meV more in the first or 8 meV in the second, and that gain is counted. One that runs out of steps may have up to 50 meV left. The size correction (after Kumagai and Oba) uses a static permittivity of 13.2 to 13.9 by axis.", "Only the nearest neighbours are listed, so longer bonds may be left out.", "A shallow level's depth isn't the hybrid's own, since the model takes its mass and permittivity from the study in r²SCAN.", "The remaining notes are on the crystal's structure and ground state.", "r²SCAN puts Cu's and Ag's filled d levels too high, so such a compound's gap is typically 0.6 to 1.1 eV too narrow, and can close.", "With spin–orbit coupling a gap in r²SCAN is usually too narrow, so it needn't be nearer the real one than the gap without."], "caution": "Some of these results are doubtful; see the notes after them.", "structure": {"cell": {"a": 4.439, "c": 9.715}, "sites": [["Ag", "2c", 0.5, 0, 0], ["Ba", "1a", 0, 0, 0.3634], ["Sr", "1b", 0.5, 0.5, 0.6436], ["Te", "1a", 0, 0, 0.8091], ["Te", "1b", 0.5, 0.5, 0.1925], ["F", "2c", 0.5, 0, 0.5159]], "relaxed_in": "r²SCAN", "starting_structure": "a calculated one from the Open Quantum Materials Database"}, "values": {"host_band_gap_eV": 2.29, "stable_charges": [0, -1], "transition_levels": [{"charges": "0/-1", "above_valence_band_eV": 0.07, "below_conduction_band_eV": 2.22, "kind": "shallow acceptor"}]}, "ground_state": {"method": "r²SCAN", "program": "our DFT code", "energy_above_hull_meV_per_atom": 7, "magnetic_order": "none"}, "notes_on_the_results": {"notes": ["VASP then ran HSE06 on two of the defect's structures and on the perfect cell, with the atoms held. Those are the states that were stable in r²SCAN or might become so, and the hybrid hasn't tested any other charge. The valence-band top is the perfect cell's highest level, moved by r²SCAN's step from its k-point to the true top, and the gap of 2.3 eV is HSE06's by our DFT code. These values leave out spin–orbit coupling, which narrows the ground state's gap by 0.20 eV.", "As the Fermi level rises through the gap, the defect's charge goes from 0 to −1. (0/−1) is shallow: no deeper state of its hole was found, and a hydrogen-like model with a calculated band mass of 0.88 free-electron masses binds it by roughly 0.066 eV. No positive state was found to be stable in the gap.", "Counting from the valence-band top, the study from r²SCAN's energies, in the same gap, has (0/−1) shallow, about 0.066 eV from the valence-band top by a hydrogen-like model.", "At a charge of −1, it has 2 Sr at 2.40 Å and 2 Ba at 2.56 Å, where F had 2 Sr at 2.54 Å and 2 Ba at 2.67 Å.", "In HSE06 some of the charge is in a band at a charge of 0, so that state is left out.", "These further numbers aren't settled. A state at a charge of 0 isn't counted, since some of the charge is in a band. If it is counted, then by HSE06's own states, at 0 and −1, (0/−1) lies 0.21 eV above the valence-band top. The energy of so spread a hole depends on the cell. At its one k-point, the perfect crystal's highest filled level lies 0.10 eV below the valence-band top, and the hole gains up to 0.11 eV by exchange with itself."], "on_the_method": {"known_error": "Only two deep acceptors' levels were checked, which were 0.06 and 0.13 eV deeper than measured."}}, "run_times": {"this_property": ["Our DFT code, r²SCAN single point (8 atoms, 75 k-points): 8 s on 4 vCPUs (AMD EPYC).", "Our DFT code, HSE06 single point with band energies (8 atoms, 75 k-points, bands at 1 k-point): 39 s on 16 vCPUs (AMD EPYC).", "Our DFT code, r²SCAN single point with band energies (8 atoms, 147 k-points, bands at 4 k-points): 11 s on 4 vCPUs (AMD EPYC).", "Our DFT code, r²SCAN DFPT Γ-point phonons, permittivity and Born charges with their ground state (8 atoms, 72 k-points, 200-point k-mesh for the density and further k-points of its own for the field's response): 34 s on 16 vCPUs (AMD EPYC).", "pydefect, finite-size charge corrections, 8 runs: 2 to 3 s each on 4 vCPUs, summing to 17 s.", "Its runs, timed or not, include those on the perfect crystal, and the semilocal search for the defect's structures."]}}